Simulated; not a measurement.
{"formula": "BaNiF4", "space_group": "Cmc2_1", "property": "the electronic and static permittivities, Born charges and optical vibrations at Γ", "method": {"name": "the dielectric response, starting from the crystal as relaxed in r²SCAN+D4", "program": "our DFT code", "run_in": "r²SCAN+D4, with HSE06's ε∞", "as_run": ["Our DFT code calculated the vibrations at Γ and the Born charges in r²SCAN+D4, from the forces and the Berry phases with atoms moved, for the relaxed crystal, in its magnetic order and averaged over that order's domains. Perturbation theory here doesn't take that functional with spin, so the electronic permittivity is HSE06's, on the same structure. In our tests HSE06's electronic permittivity was 5% below the measured one in MnO, and 7 to 25% below PBEsol+U's in four oxides."], "by_quantity": ["birefringence: HSE06, on the structure from r²SCAN+D4, of the electrons alone, at long wavelengths; in size", "electronic permittivity: HSE06, on the structure from r²SCAN+D4", "refractive index: HSE06, on the structure from r²SCAN+D4, of the electrons alone, at long wavelengths"], "in_general": "Perturbation theory gives the electronic permittivity and, except in most magnets, the Born charges. Where it can't take the ground state's functional, another stands in. Harmonic vibrations give the ions' part. Against measurements, r²SCAN's electronic permittivity was typically 5% off (HSE06's 2%), at worst 31% high or 66% low, and the top frequency 3%. Across 120 crystals, r²SCAN's static permittivity was typically 4% off below 20, and 21% above. Our DFT code gives the electrons' response and force constants. A repeat uses VASP. Our own scripts take slopes where runs give only forces or Berry phases, impose symmetry and sum rules, find the modes, and apply Gonze and Lee's formulas."}, "notes": ["Our DFT code calculated the vibrations at Γ and the Born charges in r²SCAN+D4, from the forces and the Berry phases with atoms moved, for the relaxed crystal, in its magnetic order and averaged over that order's domains. Perturbation theory here doesn't take that functional with spin, so the electronic permittivity is HSE06's, on the same structure. In our tests HSE06's electronic permittivity was 5% below the measured one in MnO, and 7 to 25% below PBEsol+U's in four oxides."], "structure": {"cell": {"a": 4.158, "b": 14.358, "c": 5.77}, "sites": [["Ba", "4a", 0, 0.1439, 0], ["Ni", "4a", 0, 0.4107, 0.0349], ["F", "4a", 0, 0.0817, 0.5365], ["F", "4a", 0, 0.3014, 0.2387], ["F", "4a", 0, 0.3298, 0.7646], ["F", "4a", 0, 0.4765, 0.342]], "relaxed_in": "r²SCAN+D4", "starting_structure": "a measured one from the Crystallography Open Database"}, "values": {"electronic_permittivity": "2.4 (in HSE06, on the structure from r²SCAN+D4)", "static_permittivity": 9.8, "refractive_index": "1.551 (in HSE06, on the structure from r²SCAN+D4)", "birefringence": "0.04 (in HSE06, on the structure from r²SCAN+D4)", "lowest_optical_vibration_at_Γ_in_cm⁻¹": "54 (in r²SCAN+D4)", "highest_vibration_at_Γ_without_the_longitudinal_shift_in_cm⁻¹": "513 (in r²SCAN+D4)", "highest_vibration_at_Γ_with_the_longitudinal_shift_in_cm⁻¹": 534}, "notes_on_the_results": {"notes": ["Electronic permittivity ε∞, with the ions held: 2.46 along a, 2.34 along b and 2.42 along c, with a mean of 2.40. Well below the gap and above the vibrations, the mean gives a refractive index of 1.551, and the birefringence is 0.040.", "Born charges in e, as means over directions: Ba +2.69 (principal values +2.38, +2.82 and +2.87), Ni +2.09, F1 −1.19 (principal values −1.79, −1.02 and −0.76), F2 −1.23 (principal values −1.41, −1.19 and −1.09), F3 −1.22 (principal values −1.46, −1.21 and −1.00), F4 −1.14 (principal values −1.62, −0.90 and −0.89). For a shift and a field along c they are +2.71, +2.18, −1.00, −1.20, −1.41 and −1.29.", "Static permittivity, with the ions free and the cell held: 7.74 along a, 13.7 along b and 8.08 along c, with a mean of 9.83. Of the 7.43 that the ions add to the mean, 2.65 comes from the vibration at 54 cm⁻¹ (kinetic energy 61% Ba, 29% F and 10% Ni) and 1.08 from that at 233 cm⁻¹ (70% F and 26% Ni). The polar vibrations' mean frequency, weighted by what each adds and taken over inverse squares, is 80 cm⁻¹.", "Optical vibrations at Γ, without the longitudinal shift, run from 54 to 513 cm⁻¹, and number 33. The lowest one's kinetic energy is 61% Ba, 29% F and 10% Ni, and the highest one's 94% F. With the field that a long polar wave brings, the highest frequency in any direction is 534 cm⁻¹, and that vibration's kinetic energy is 82% F and 18% Ni.", "For comparison, the crystal was relaxed again and calculated wholly in PBEsol, with a U of 6.2 eV on Ni, without dispersion forces. Its volume there is 1.0% larger. That gives a mean electronic permittivity of 2.60 and a static one of 11.4, with the lowest vibration at 47 cm⁻¹."]}, "run_times": {"this_calculation": ["Our DFT code, r²SCAN+D4 finite-difference Γ-point phonons with their ground state (24 atoms, 24 k-points, spin-polarised): 63 min on 16 vCPUs (Intel Xeon).", "Our DFT code, r²SCAN+D4 single point with Berry-phase polarisation, 37 runs (24 atoms, 36 k-points, spin-polarised): 42 s to 5.5 min each on 16 vCPUs, summing to 72 min.", "Our DFT code, HSE06 single point (24 atoms, 8 k-points, spin-polarised): 74 s on 16 vCPUs (Intel Xeon).", "Our DFT code, HSE06 DFPT permittivity and Born charges with their ground state (24 atoms, 8 k-points, spin-polarised): 13 min on 16 vCPUs (AMD EPYC).", "Our DFT code, PBEsol+U single point (24 atoms, 24 k-points, spin-polarised): 38 s on 4 vCPUs (Intel Xeon).", "Our DFT code, PBEsol+U single point (24 atoms, 120 k-points, spin-polarised): 26 s on 16 vCPUs (AMD EPYC).", "Our DFT code, PBEsol+U relaxation (24 atoms, 24 k-points, spin-polarised, 6 steps): 32 s on 16 vCPUs (Intel Xeon).", "Our DFT code, PBEsol+U single point with band energies, 2 runs (24 atoms, 120 k-points, spin-polarised): 36 s (bands at 21 k-points) and 57 s (bands at 84 k-points) on 16 vCPUs (Intel Xeon).", "Our DFT code, PBEsol+U DFPT Γ-point phonons, permittivity and Born charges with their ground state (24 atoms, 24 k-points, spin-polarised): 82 min on 16 vCPUs (Intel Xeon).", "Together these used 63 vCPU-hours."]}}